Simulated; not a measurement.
{"formula": "Cs2PtTeO6", "space_group": "P-3m1", "property": "refractive index and optical absorption", "method": {"name": "r²SCAN by independent particles, moved to HSE06's gap, without excitons, local fields, phonons or spin–orbit coupling", "program": "dft", "known_error": "In our tests on 54 crystals with direct gaps over 1.2 eV, it missed the refractive index measured below the gap by 3% on average, while Abbe numbers were about a quarter too high, and absorption near the edge was often only half the measured."}, "notes": ["If p, d or f levels of Pt and Te form a band edge, spin–orbit coupling mixes them, which can brighten a weak or forbidden transition, though not one that parity forbids.", "If this gap lies between the filled and the empty d levels of Pt, excitations within that shell can absorb light far below it.", "The onsets share the error of HSE06's gap. We have no test on such crystals, and in our tests on nine compounds of Pd, Pt or Ir without moments, none an oxide, fluoride or chloride, HSE06 missed the measured gap by 0.3 eV on average, either way.", "Coordinates of k are in the reciprocal axes of the conventional cell.", "The remaining notes are on the crystal's structure and ground state.", "In our tests on compounds of Rh, Ir, Pd, Pt or Au with oxygen or a halogen, the gap in r²SCAN was typically 30 to 50% narrower than HSE06's, which may itself be too wide.", "With spin–orbit coupling a gap in r²SCAN is usually too narrow, so it needn't be nearer the real one than the gap without."], "caution": "Some of these results are doubtful; see the notes after them.", "structure": {"cell": {"a": 6.434, "c": 5.432}, "sites": [["Cs", "2d", "1/3", "2/3", 0.1992], ["Pt", "1a", 0, 0, 0], ["Te", "1b", 0, 0, 0.5], ["O", "6i", 0.1315, 0.8685, 0.7385]], "relaxed_in": "r²SCAN", "starting_structure": "a guess, made by putting other elements into another crystal's structure, and relaxing or resizing it with learned potentials"}, "values": {"refractive_index_at_long_wavelengths": 1.87, "electronic_permittivity": 3.5, "refractive_index_at_589_nm": 1.91, "refractive_index_at_589_nm_by_polarisation": {"across c": 1.8, "along c": 2.12}, "birefringence_at_long_wavelengths": 0.292, "birefringence_at_589_nm": 0.327, "abbe_number": 29, "onset_of_direct_absorption_at_1_per_μm_eV": 4.82, "onset_above_band_gap_eV": 0.24, "onset_of_direct_absorption_at_10_per_μm_eV": 4.86, "direct_absorption_at_589_nm_per_μm": 0, "efficiency_of_an_ideal_solar_cell_0.5_μm_thick_by_direct_absorption_percent": 0.0}, "ground_state": {"method": "r²SCAN", "program": "dft", "energy_above_hull_meV_per_atom": 0, "magnetic_order": "none"}, "notes_on_the_results": {"notes": ["Every transition is moved up by 1.40 eV, which makes the least direct gap 4.80 eV, as in HSE06. The band gap in HSE06 is 4.58 eV, and without phonons nothing is absorbed between the two.", "The transition across r²SCAN's least direct gap, at a point near k = (0, 0.45, 0.29), is weak: its Kane energy 2|p|²/m is 0.01 eV, as a mean over polarisations (0.02 across c and 0.00 along c). The first transition at that point whose mean Kane energy is 1 eV or more lies 1.07 eV higher. But absorption is strong just above that gap, so the transition across the least direct gap doesn't describe the edge.", "The polarisations' onsets lie close together: their spread, from where one reaches 1 per μm to where all do, is 0.01 eV.", "Up to 12 eV, the mean ε₂, smoothed by 0.1 eV, has 5 peaks, of which the lowest in energy and the most prominent are 2.8 at 4.9 eV, 5.0 at 5.7 eV, 3.8 at 6.6 eV and 9.5 at 7.5 eV.", "Spin–orbit coupling, which is left out, narrows the least direct gap by 0.20 eV, and may move the onsets by as much."]}, "run_times": {"this_property": ["HSE06 single point with band energies (10 atoms, 36 k-points, bands at 3 k-points): 15 s on 16 vCPUs (AMD EPYC).", "r²SCAN single point with independent-particle optics (10 atoms, 5×5×5 k-mesh, 88 bands, k·p interpolation between the k-points): 18 s on 4 vCPUs (AMD EPYC).", "r²SCAN single point with independent-particle optics (10 atoms, 5×5×5 k-mesh, 1 k-point for the optics, 24 empty bands): 12 s on 4 vCPUs (AMD EPYC).", "Together these used 6.0 vCPU-minutes."]}}